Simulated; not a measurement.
{"formula": "ScZrN2", "space_group": "P4/mmm", "property": "pair of antisites", "of": {"defect": "Sc and Zr on each other's sites", "charge": 0}, "method": {"name": "r²SCAN supercell, relaxed in a fixed cell", "program": "dft", "known_error": "It wasn't checked against measurement; in our tests larger cells changed it by up to 0.52 eV, and may change it by more where the two atoms aren't neighbours or leave their sites."}, "notes": ["Two nearby atoms of unlike elements, from among Sc and Zr, were exchanged in a supercell of 68 atoms that repeats every 9.6 Å, and all atoms were relaxed in the fixed cell."], "values": {"energy_to_exchange_two_nearby_atoms_eV": 0.11}, "structure": {"cell": {"a": 3.213, "c": 4.532}, "sites": [["Sc", "1a", 0, 0, 0], ["Zr", "1d", 0.5, 0.5, 0.5], ["N", "1b", 0, 0, 0.5], ["N", "1c", 0.5, 0.5, 0]], "relaxed_in": "r²SCAN", "starting_structure": "a calculated one, made by putting other elements into a structure from the Materials Project or the Crystallography Open Database and relaxing it with the learned potential PET-OMat"}, "ground_state": {"method": "r²SCAN", "program": "dft", "energy_above_hull_meV_per_atom": 0, "magnetic_order": "none"}, "notes_on_the_results": {"notes": ["The pair is Sc–Zr (3.21 Å), whose exchange takes 0.11 eV.", "The mean distance to the atoms that were nearest to each site goes from 2.27 to 2.28 Å with Zr on Sc's site (6 N) and from 2.27 to 2.26 Å with Sc on Zr's site (6 N).", "A learned potential (PET-OMat) gave DFT its first guess, and found no other low minimum by pushing the atoms around this pair, leaving aside any in which it goes back."]}, "run_times": {"this_property": ["The learned potential PET-OMat, relaxations of a supercell with an antisite pair (68 atoms, 1 defect position): 20 s on 16 vCPUs (Intel Xeon).", "r²SCAN relaxation in a fixed cell, 2 runs (68 atoms, 3×3×3 k-mesh): 72 s (3 steps) and 1.9 min (4 steps) on 16 vCPUs (Intel Xeon).", "r²SCAN single point, 3 runs (68 atoms): from 86 s (3×3×3 k-mesh, spin-polarised) to 6.5 min (210 k-points) on 16 vCPUs (Intel Xeon), summing to 10 min.", "r²SCAN single point, 2 runs (4 atoms): 6 s (459 k-points) and 1.8 min (3,570 k-points) on 4 vCPUs (Intel Xeon).", "Together these used 3.7 vCPU-hours.", "Its runs, timed or not, include those on the perfect crystal."]}}